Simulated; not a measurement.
{"formula": "VW2Ir9", "space_group": "P4/mmm", "property": "orbital make-up of the electronic states", "method": {"name": "r²SCAN, with Löwdin's projections of the states", "program": "our DFT code", "known_error": "In our tests on 61 crystals, our DFT code and VASP agreed within 0.05 eV on a centre and 1 point on a share nine times in ten, but another choice of orbitals often changes a share by 10 to 60% of itself, and typically moves a centre by 0.1 eV, or by 0.3 for an early metal's d and 0.7 for a metal's p."}, "notes": ["Our DFT code projects the states on free atoms' orbitals, made orthogonal by Löwdin's method, and our own script averages over energy, so counts and shares are approximate.", "A shell's centre is the mean energy of the middle 80% of its filled states, over all its element's atoms, and its marks are the means around their 10% and 90% points. Its count includes its share of the bonds, so a formally empty shell has one too.", "Energies are from the Fermi level, and states are counted down to −12 eV, or −17 for V 3d and W 5d. A shell may have gaps between its marks, so its centre is a mean and needn't be a level. Weight in a distant band can pull a mark far out, and the centre too.", "Densities of states are of both spins, and are converged to about 5%, except beside narrow peaks and in dips. Those at the Fermi level are averaged over about 0.1 eV, so beside a steep edge they take in its tail.", "The rest of the states lies in shells that aren't named, such as most elements' outer s, or in no orbital, as between the atoms. Most metals' empty p shells aren't projected on, so their neighbours' counts and shares take in part of that weight.", "These states are calculated without spin–orbit coupling, which would split Ir 5d and W 5d.", "The remaining notes are on the crystal's structure and ground state.", "r²SCAN can give a metal moments that are too large, or that the real one lacks, and can choose the wrong order."], "caution": "The crystal's structure or ground state is in some doubt; see the notes after the results.", "values": {"filled_shells": {"V 3d": {"electrons_per_atom": 3.8, "centre_eV": -2.51, "lower_mark_eV": -5.9, "upper_mark_eV": -0.3}, "W 5d": {"electrons_per_atom": 4.8, "centre_eV": -4.3, "lower_mark_eV": -7.2, "upper_mark_eV": -1.3}, "Ir 5d": {"electrons_per_atom": 7.9, "centre_eV": -4.02, "lower_mark_eV": -6.8, "upper_mark_eV": -1.3}}, "states_at_the_fermi_level_per_eV_per_atom": 0.55, "mean_states_per_eV_per_atom_in_ranges_from_the_fermi_level": {"−1.5 to 0 eV": 0.63, "−0.3 to 0 eV": 0.5, "0 to 0.3 eV": 0.63, "0 to 1.5 eV": 1.0}, "shares_at_the_fermi_level_percent": {"Ir 5d": 51, "V 3d": 24, "W 5d": 19, "the rest": 6}, "states_at_the_fermi_level_per_eV_per_atom_of_its_element": {"V 3d": 1.57, "W 5d": 0.63, "Ir 5d": 0.37}}, "structure": {"cell": {"a": 3.853, "c": 11.563}, "sites": [["V", "1a", 0, 0, 0], ["W", "2g", 0, 0, 0.3291], ["Ir", "1c", 0.5, 0.5, 0], ["Ir", "2e", 0, 0.5, 0.5], ["Ir", "2h", 0.5, 0.5, 0.3335], ["Ir", "4i", 0, 0.5, 0.1668]], "relaxed_in": "r²SCAN", "starting_structure": "a calculated one from the Alexandria database"}, "ground_state": {"method": "r²SCAN", "program": "our DFT code", "energy_above_hull_meV_per_atom": 45, "magnetic_order": "ferromagnetic", "kind_of_order_is_decided_in_this_method": false}, "notes_on_the_results": {"notes": ["Within 1.5 eV of the Fermi level the density of states, per eV and atom and averaged over about 0.1 eV, is highest (1.23) at +1.35 eV. Within 1.5 eV of the Fermi level it is lowest (0.42) at −0.40 eV.", "The remaining notes are on the crystal's structure and ground state.", "The magnetic order is undecided, since the lowest states are too close to rank with confidence."]}, "run_times": {"this_property": ["Our DFT code, r²SCAN single point with density of states, 2 runs (12 atoms, 243 k-points, 1,734-point k-mesh for the density of states, spin-polarised): 74 to 85 s each on 16 vCPUs (Intel Xeon)."]}}